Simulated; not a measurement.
{"defect": "F in place of O", "place": "2.0 Å from the electrode's outer plane at interface 1", "stack": "amorphous Ta₂O₅ between TiN(001) electrodes with 5.2 more O per nm²", "series": ["F in place of O, in a stack of amorphous Ta₂O₅ between TiN(001) electrodes with 5.2 more O per nm², by its depth", "Impurities in place of O at interface 1, in a stack of amorphous Ta₂O₅ between TiN(001) electrodes with 5.2 more O per nm², by the element", "F in place of O at the interface, for amorphous Ta₂O₅ between electrodes, by the electrode"], "model": "The clean cell has 282 atoms and an area of 116 Å², with sides of 10.8 and 10.8 Å. It repeats the electrode and the oxide with no vacuum, so it's a shorted capacitor with two interfaces, whose outer planes of metal are 21.3 Å apart. The electrode is 5 atomic planes of rock-salt TiN(001). It has r²SCAN's lattice. The oxide has 6 O atoms beyond its formula for each interface. So thin a glass lies partly in layers along the electrodes. The learned potential PET-MAD melted the oxide and cooled it over 19 ps to its bulk's density, with springs that kept the electrode whole and the layers from mixing. r²SCAN took the lowest of 3 such stacks, tried 28 local disturbances on it (none of the last round lowered it by over 0.06 eV), and relaxed its atoms and period. It is one model, and a real interface has many structures. A barrier comes from a straight line through the oxide's inner potentials, extended towards the metal, though in a glass they can bend. ", "method": "Plane-wave PAW DFT, with waves that fade out about a cutoff of 510 eV and end at 561, a shifted 2×2×1 k-mesh and 0.2 eV of Gaussian smearing, extrapolated to none. The meta-GGA r²SCAN relaxed all the atoms. The screened hybrid HSE06, the meta-GGA LAK and the GGA PBEsol are single points on its structures. Each functional's last run had a search for lower electronic states, and a free spin unless a note says otherwise. A hybrid gives the oxide the widest gap of these, and is the least suited to the metal. The learned potential PET-MAD relaxed 13 starts at this site. r²SCAN relaxed 3 of the resulting forms. Before r²SCAN's lowest form was chosen, another learned potential relaxed 64 distortions of the best so far, and r²SCAN relaxed 2 of the new forms that it gave. The lattice is the clean stack's. Every formation energy includes r²SCAN's step to a 4×4×1 mesh, which is +0.05 eV. The oxide's band edges are its bulk's in the same functional, lined up by the potential at its inner atoms. A glass's lie in the tails of its bands. The cell is neutral, so any charge on the defect comes from the electrodes, whose Fermi level sets it. Every value is for this cell's 8.6 × 10¹³ defects per cm², with no correction to a lone defect. Inside the oxide that density favours smaller charges, lowers a positive defect's levels and raises a negative one's. No value has vibrations or temperature.", "known_errors": "Against 10 measured barriers for electrons, in stacks with stoichiometric interfaces, HSE06 was 1.34 eV off on average (42% of their size), mostly too low. That failed our check, as it did no better between like cases than predicting no change. Against 8 measured barriers for electrons, in stacks with oxidised interfaces, HSE06 was 0.80 eV off on average (25% of their size), mostly too low. That failed our check, as it did no better between like cases than predicting no change. A defect's shift of the barrier had the measured sign in 9 of 9 cases in HSE06, as a median over sites, though 7 of those medians were under 0.1 eV. No formation energy or size of a shift was checked. Where this model's barriers differ from a real gate's, a defect inside the oxide can take another charge there, and its energy differs by about its charge times that. In r²SCAN, doubling the cell's area (at one k-point) lowered the formation energies of charged defects inside the oxide by 0.07 to 0.21 eV in HfO₂ (four cases, averaging 3.5% of their mean size) and by 0.4 to 0.5 eV in SiO₂ (three, 23%). It moved two in amorphous Al₂O₃ by −0.1 and +0.7 eV, the second of which had rebuilt the small cell's glass, and two at an interface by up to 0.06 eV. A harder search, from other random starts, agreed within 0.02 eV in 22 of 23 sampled cases, and lowered one O vacancy in a glass by 1.4 eV (23%). Both used only PET-MAD. Further starts from another learned potential lowered 5 of 50 cases by over 0.1 eV, by a median of 0.4 eV (19%) and up to 4.8, and the method says whether this case had those. No search annealed, so a lower form can still be missed, above all in a glass.", "conventions": "A formation energy exchanges atoms with F₂ molecules and O₂ molecules. Edges and peaks count from the Fermi level, and the near atoms' places from the defect, with z rising through the oxide from interface 1 to 2. The barrier runs from the Fermi level to the oxide's conduction edge. The bands' shift fades towards a far electrode because the two are shorted. The barrier's shift follows that of the bands back to the nearer interface, and a positive one raises the electrode's effective work function. A peak is one in the density of Kohn–Sham states on the oxide's atoms near the defect, between −5 and +2.8 eV, and isn't a charge transition level. An orbital of both spins that lay wholly on those atoms would count as two states.", "the_site_in_the_clean_stack_in_r²SCAN": [{"atom": "O234", "bonds_angstrom": ["Ti 1.84", "Ta 1.89"], "bader_charge": -1.15}], "formation_energy_eV": {"HSE06": -0.52, "LAK": -0.51, "r²SCAN": -0.53, "PBEsol": -0.53}, "electron_barrier_of_the_clean_interface_eV": {"HSE06": 1.35, "LAK": 1.17, "r²SCAN": 1.09, "PBEsol": 0.96}, "shift_of_that_barrier_eV": {"HSE06": -0.08, "LAK": -0.07, "r²SCAN": -0.07, "PBEsol": -0.05}, "agreement_of_the_functionals": {"formation_energy": "the same sign in all, with a spread of 0.02 eV, or 4% of its mean size", "shift_of_the_barrier": "the same sign in all, with a spread of 0.03 eV, or 44% of its mean size"}, "relaxed_structure": {"r²SCAN": {"bonds_angstrom": {"F283": {"Ta157": 1.99, "Ti126": 2.11}}, "largest_move_of_a_host_atom_angstrom": {"within 5 Å": 0.24, "beyond": 0.14}, "near_atoms_angstrom": {"F283": [0.0, 0.0, 0.0], "Ta157": [-0.1, 0.28, 1.97], "Ti126": [-0.48, -0.17, -2.05], "O209": [-1.84, -0.4, 1.6], "N114": [1.6, 0.26, -2.11], "O181": [1.89, 0.25, 1.96], "O212": [2.35, -1.69, 0.03], "N115": [-0.92, 1.9, -1.99], "O275": [1.32, 2.65, 0.15], "N122": [-0.07, -2.26, -2.03], "Ti119": [1.17, 2.37, -1.63], "O185": [-0.64, 1.93, 2.57], "Ti125": [2.03, -1.85, -1.82], "N106": [-2.55, -0.62, -2.05], "O268": [0.04, -0.87, 3.41], "O222": [-3.4, 1.15, 0.04], "Ta224": [3.33, -0.64, 1.23]}}}, "other_minima_without_the_electronic_search": {"r²SCAN": [{"eV_higher": 0.58, "bonded_to": "one Ta and one Ti"}, {"eV_higher": 0.85, "bonded_to": "one Ta and one Ti"}]}, "electrons": {"HSE06": {"oxide_edges_nearest_the_defect_in_the_clean_stack_eV": {"valence": -3.43, "conduction": 1.35}, "those_edges_as_the_layer_of_defects_shifts_them_eV": {"valence": -3.51, "conduction": 1.27}, "peaks_that_it_adds_in_that_gap": "none found", "bader_electrons_gained_by_the_electrode": 0.36, "bader_charges": {"F283": -0.78, "Ta157": 3.09, "Ti126": 2.06}, "their_changes_from_the_clean_stack": {"Ta157": 0.0, "Ti126": -0.08}, "spin_on_the_near_atoms_muB": 0.0, "shift_of_the_oxide's_bands_eV_by_distance_from_that_interface": {"4 Å": -0.08, "8 Å": -0.06, "11 Å": -0.05, "14 Å": -0.03, "17 Å": -0.02}}, "LAK": {"oxide_edges_nearest_the_defect_in_the_clean_stack_eV": {"valence": -2.74, "conduction": 1.17}, "those_edges_as_the_layer_of_defects_shifts_them_eV": {"valence": -2.81, "conduction": 1.1}, "peaks_that_it_adds_in_that_gap": "none found", "bader_electrons_gained_by_the_electrode": 0.36, "bader_charges": {"F283": -0.78, "Ta157": 3.09, "Ti126": 2.06}, "their_changes_from_the_clean_stack": {"Ta157": 0.0, "Ti126": -0.08}, "spin_on_the_near_atoms_muB": 0.0, "shift_of_the_oxide's_bands_eV_by_distance_from_that_interface": {"4 Å": -0.07, "8 Å": -0.05, "11 Å": -0.04, "14 Å": -0.03, "17 Å": -0.02}}, "r²SCAN": {"oxide_edges_nearest_the_defect_in_the_clean_stack_eV": {"valence": -2.63, "conduction": 1.09}, "those_edges_as_the_layer_of_defects_shifts_them_eV": {"valence": -2.7, "conduction": 1.02}, "peaks_that_it_adds_in_that_gap": "none found", "bader_electrons_gained_by_the_electrode": 0.35, "bader_charges": {"F283": -0.76, "Ta157": 3.02, "Ti126": 2.0}, "their_changes_from_the_clean_stack": {"Ta157": 0.0, "Ti126": -0.08}, "spin_on_the_near_atoms_muB": 0.0, "shift_of_the_oxide's_bands_eV_by_distance_from_that_interface": {"4 Å": -0.07, "8 Å": -0.04, "11 Å": -0.03, "14 Å": -0.02, "17 Å": -0.02}}, "PBEsol": {"oxide_edges_nearest_the_defect_in_the_clean_stack_eV": {"valence": -2.3, "conduction": 0.96}, "those_edges_as_the_layer_of_defects_shifts_them_eV": {"valence": -2.36, "conduction": 0.9}, "peaks_that_it_adds_in_that_gap": "none found", "bader_electrons_gained_by_the_electrode": 0.31, "bader_charges": {"F283": -0.73, "Ta157": 2.88, "Ti126": 1.89}, "their_changes_from_the_clean_stack": {"Ta157": 0.01, "Ti126": -0.07}, "spin_on_the_near_atoms_muB": 0.0, "shift_of_the_oxide's_bands_eV_by_distance_from_that_interface": {"4 Å": -0.05, "8 Å": -0.03, "11 Å": -0.03, "14 Å": -0.02, "17 Å": -0.01}}}, "run_times": ["search of the defect's forms with the learned potential PET-MAD (282 atoms): 164 s on 16 vCPUs (Intel Xeon).", "relaxation with r²SCAN, 6 runs (282 atoms): 140 to 1,372 s each on 16 vCPUs (AMD EPYC, Intel Xeon).", "single point with r²SCAN, 4 runs (282 atoms): 389 to 1,964 s each on 32 vCPUs (AMD EPYC, Intel Xeon).", "relaxations with a learned potential, and not DFT (282 atoms): 13 s on one shared H100.", "single point with HSE06, 2 runs (282 atoms): 220 to 228 s each on one H200.", "single point with LAK, 2 runs (282 atoms): 669 to 2,387 s each on 32 vCPUs (AMD EPYC, Intel Xeon).", "single point with PBEsol, 2 runs (282 atoms): 450 to 576 s each on 32 vCPUs (AMD EPYC)."]}